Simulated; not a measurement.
{"formula": "AgZn8Ga2", "space_group": "C2/m", "property": "optical response and colour of a metal", "method": {"name": "r²SCAN", "program": "dft", "known_error": "In our tests on 21 metals, its reflectance near 633 nm missed the measured one by 4 percentage points in the median, but by 19 to 28 in copper, TiN and AuAl₂, and in an earlier test by 38 in VN."}, "notes": ["The spectrum is that of independent particles, without local fields or spin–orbit coupling. The free electrons' damping isn't calculated, but taken as 0.1 eV. The transitions between bands are smeared by 0.1 eV, and their lifetimes, which would smooth peaks and dips, are left out.", "A reflectance is a flat surface's at normal incidence, and the colour is that of its mirror reflection in daylight. They and ε are means over polarisations. The film is free-standing and has that mean ε, and the sunlight is AM1.5G. The sphere is far smaller than the wavelength, and a value for a range is a mean over photon energy.", "The lowest plasmon is taken as the first energy at which ε₁ rises through zero with an ε₂ under 2, or under 5 if that zero is sharp. The strongest peak of energy loss can lie far higher. Over 8 eV ε₁ often grazes zero, so the plasmon can be many eV wide, and another zero could have counted. Its energy hasn't been tested against measurement."], "structure": {"cell": {"a": 6.674, "b": 12.562, "c": 4.42, "beta": 107.24}, "sites": [["Ag", "2a", 0, 0, 0], ["Zn", "4g", 0, 0.2121, 0], ["Zn", "4i", 0.4051, 0, 0.2111], ["Zn", "8j", 0.2081, 0.1073, 0.6555], ["Ga", "4h", 0, 0.3011, 0.5]], "relaxed_in": "r²SCAN", "starting_structure": "a calculated one from the Alexandria database"}, "values": {"unscreened_plasma_energy_of_free_electrons_eV": 5.9, "least_unscreened_plasma_energy_over_polarisations_eV": 4.91, "polarisation_of_plasmon_and_onset": "in the direction in which the crystal conducts best", "lowest_plasmon_eV": 12.38, "interband_onset_eV": null, "reflectance_percent": {"450 nm": 82, "550 nm": 81, "633 nm": 79, "650 nm": 78}, "permittivity_at_633_nm": {"ε1": -30, "ε2": 40}, "interband_ε2": {"0.5 eV": 113, "0.75 eV": 103, "1 eV": 75, "1.25 eV": 74, "1.5 eV": 58, "2 eV": 38, "3 eV": 11, "5 eV": 1.9}, "plasmonic_quality_−ε1/ε2_at_633_nm": 0.75, "colour_CIELAB": {"L*": 92, "a*": 0, "b*": -1, "C*": 1}, "sunlight_absorbed_by_an_opaque_piece_percent": 21, "daylight_through_a_10_nm_film_percent": 9, "width_of_hyperbolic_range_eV": 0.0, "absorption_of_a_small_sphere_in_water_um2_per_um3": {"400 to 700 nm": 5.4, "700 to 1350 nm": 1.9}, "mean_interband_ε2_from_800_to_2500_nm": 84}, "ground_state": {"method": "r²SCAN", "program": "dft", "energy_above_hull_meV_per_atom": 114, "magnetic_order": "none"}, "notes_on_the_results": {"notes": ["The free electrons' plasma energy is 5.90 eV (7.1 along b, 5.5 nearly perpendicular to the bc plane and 4.9 at 9° from c). The plasmon is given for light polarised in the direction in which the crystal conducts best. With the transitions between bands, the lowest plasmon lies at 12.38 eV, where that polarisation's ε₁ rises through zero and ε₂, with the free electrons' part, is 0.72.", "For light polarised in the direction in which the crystal conducts best, the ε₂ of the transitions between bands is already over 1 at 0.3 eV, the lowest energy that is looked at, so no onset is given. A clear window, in which it stays under 1 just above the plasmon, is looked for only where the plasmon lies under 5 eV.", "At 633 nm, by axis, ε is −42 + 30i along b, −33 + 38i at 39° from a and −14 + 52i at 21° from c. Depending on the polarisation, the reflectance runs from 72 to 85%, a contrast of 12 points by the unrounded values.", "The absorption of a small sphere of it in water has no strong, clear peak between 0.5 and 5 eV, but rises to 88 μm² per μm³ by 5 eV. The sphere's plasmon needs ε₁ near −3.5 and a small ε₂.", "From 0.58 eV to 1.39 eV, ε₁ is negative for one polarisation and positive for another. But to count as hyperbolic it has to be larger in size than ε₂ in both, and no such range is 0.05 eV wide. Within that stretch it comes nearest at 1.20 eV, where ε is −55 + 86i along b and 12 + 68i nearly perpendicular to the ab plane."]}, "run_times": {"this_property": ["r²SCAN single point with independent-particle optics (11 atoms, 384 k-points, 126 bands, k·p interpolation between the k-points): 76 s on 16 vCPUs (Intel Xeon)."]}}